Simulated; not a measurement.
{"formula": "Rb2PbNp2Se6", "space_group": "C2/m", "property": "a calculation that gave no result", "of": {"calculation": "harmonic phonons", "settings": {"functional": "r2SCAN", "listed": true}}, "method": {"name": "harmonic phonons, for the crystal as relaxed in r²SCAN+rVV10", "program": "dft"}, "notes": ["The remaining notes are on the crystal's structure and ground state.", "A partly filled 5f shell has several states in r²SCAN, and a calculation can end in one that is up to 0.1 eV per atom above the lowest, with another gap and another ranking of the magnetic orders.", "The ground state's moments on neptunium are the spins alone, without the orbital moments that spin–orbit coupling brings. The real moments on neptunium, and their order, may be quite different, or they may vanish.", "r²SCAN puts the filled 5f levels of neptunium too high and the empty ones too low, so the real gap may be much wider than r²SCAN's.", "r²SCAN+rVV10 can choose the wrong magnetic order, or give one to a crystal that really has none."], "caution": "The crystal's structure or ground state is in some doubt; see the notes after the results.", "structure": {"cell": {"a": 7.333, "b": 12.798, "c": 8.271, "beta": 105.87}, "sites": [["Rb", "4g", 0, 0.1573, 0], ["Pb", "2c", 0, 0, 0.5], ["Np", "4h", 0, 0.3341, 0.5], ["Se", "4i", 0.2986, 0, 0.3012], ["Se", "8j", 0.2383, 0.1794, 0.6962]], "relaxed_in": "r²SCAN+rVV10", "starting_structure": "a calculated one from the Alexandria database"}, "ground_state": {"method": "r²SCAN+rVV10", "program": "dft", "energy_above_hull_meV_per_atom": 0, "magnetic_order": "antiferromagnetic"}, "notes_on_the_results": {"notes": ["No spectrum is given, since one of its calculations didn't finish.", "The remaining notes are on the crystal's structure and ground state.", "The ground state's band edges weren't searched for again with spin–orbit coupling, so its gap with that may be too wide."]}, "run_times": {"this_calculation": ["r²SCAN+rVV10 single point, 40 runs (spin-polarised): from 12 min (22 atoms, 48 k-points) to 88 min (44 atoms, 24 k-points) on 16 vCPUs, summing to 29 h.", "r²SCAN+rVV10 single point, 22 runs (44 atoms, 24 k-points, spin-polarised): 47 min to 1.7 h each on 32 vCPUs (Intel Xeon), summing to 24 h.", "r²SCAN+rVV10 single point, with its SCF unconverged, 22 runs (44 atoms, 24 k-points, spin-polarised): 46 min to 1.8 h each on 16 vCPUs, summing to 31 h.", "r²SCAN+rVV10 single point, unfinished (44 atoms, 24 k-points, spin-polarised): 5.0 h on 16 vCPUs (Intel Xeon).", "Together these used 1790 vCPU-hours."]}}